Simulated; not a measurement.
{"formula": "CsMoO2(PO4)", "space_group": "Fddd", "property": "electric field gradients and quadrupole couplings", "method": {"name": "r²SCAN", "program": "dft", "known_error": "In our tests on 74 crystals, 83 quadrupole couplings of various elements lay typically 10% from the measured ones, and within 25% four times in five, though small ones can be far off."}, "notes": ["The gradients are for atoms at rest. Vzz is the tensor's principal value of largest size. A coupling is the size of eQVzz/h, for the isotope's tabulated quadrupole moment Q (Stone, IAEA, INDC(NDS)-0833, 2021). A site's number counts its element's sites in the structure's order.", "The remaining notes are on the crystal's structure and ground state.", "In a wide-gap oxide of Ti, V, Nb, Ta, Mo or W, the gap in r²SCAN is typically 0 to 15% below the measured edge of absorption, by our tests."], "caution": "Some of these results are doubtful; see the notes after them.", "values": {"sites": {"Cs": {"Vzz_1e21_V_per_m2": -9.61, "asymmetry": 0.35, "isotope": "133Cs", "quadrupole_coupling_size_MHz": 0.797, "highest_NQR_line_MHz": 0.169}, "Mo": {"Vzz_1e21_V_per_m2": 7.84, "asymmetry": 0.69, "isotope": "95Mo", "quadrupole_coupling_size_MHz": 4.17, "highest_NQR_line_MHz": 1.16}, "P": {"Vzz_1e21_V_per_m2": 2.46, "asymmetry": 0.88}, "O1": {"Vzz_1e21_V_per_m2": 10.8, "asymmetry": 0.25, "Vzz_axis": "towards a neighbouring P", "isotope": "17O", "quadrupole_coupling_size_MHz": 6.71, "highest_NQR_line_MHz": 1.99}, "O2": {"Vzz_1e21_V_per_m2": 9.22, "asymmetry": 0.3, "Vzz_axis": "towards a neighbouring P", "isotope": "17O", "quadrupole_coupling_size_MHz": 5.7, "highest_NQR_line_MHz": 1.68}, "O3": {"Vzz_1e21_V_per_m2": 5.94, "asymmetry": 0.13, "Vzz_axis": "at 86° to its shortest bond (to Mo)", "isotope": "17O", "quadrupole_coupling_size_MHz": 3.68, "highest_NQR_line_MHz": 1.1}}}, "structure": {"origin_choice": 2, "cell": {"a": 11.006, "b": 12.787, "c": 16.161}, "sites": [["Cs", "16e", 0.317, 0.125, 0.125], ["Mo", "16f", 0.125, 0.4077, 0.125], ["P", "16g", 0.125, 0.125, 0.4954], ["O", "32h", 0.0297, 0.073, 0.4373], ["O", "32h", 0.0656, 0.0393, 0.7032], ["O", "32h", 0.0619, 0.3232, 0.194]], "relaxed_in": "r²SCAN", "starting_structure": "a measured one from the Crystallography Open Database"}, "ground_state": {"method": "r²SCAN", "program": "dft", "energy_above_hull_meV_per_atom": 0, "magnetic_order": "none"}, "notes_on_the_results": {"notes": ["By Löwdin's projections, O1's p orbital along the axis of Vzz holds 1.52 electrons, and the two across it 1.77 each on average; O2's p orbital along the axis of Vzz holds 1.55 electrons, and the two across it 1.76 each on average; O3's p orbital along the axis of Vzz holds 1.44 electrons, and the two across it 1.57 each on average. These counts move charge from anions to cations, so they compare only between sites with like neighbours, and to about 0.03 electron. In our tests such counts followed large changes of a gradient, but not always those of about 10%.", "Where the asymmetry is near 1, Vzz's sign and axis say little."]}, "run_times": {"this_property": ["r²SCAN single point with electric field gradients (36 atoms, 75 k-points): 13 s on 16 vCPUs (AMD EPYC).", "r²SCAN single point (36 atoms, 75 k-points): 22 s on 16 vCPUs (AMD EPYC).", "Together these used 9.3 vCPU-minutes."]}}